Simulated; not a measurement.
{"formula": "ZnInGaO4", "space_group": "R3m", "property": "point defect", "of": {"defect": "Se on O's site", "site": ["O", "3a", 0, 0, 0.3553]}, "method": {"name": "DD-RSH-CAM supercell at one k-point, with the atoms relaxed from where r²SCAN left them after a search in PBEsol, and corrected for its size, with r²SCAN's changes of energy in a larger supercell of 175 atoms", "program": "VASP 6.6.1, with our DFT code for the band gap and the permittivities, and pydefect 0.10.1 for the correction", "known_error": "This sort of defect wasn't checked systematically, but donors' levels deeper than 0.1 eV were 0.4 eV from measured ones on average, and anion vacancies' 0.2 eV; those tests had no larger supercell and no relaxation in the hybrid. This method failed a later check on impurities of many sorts, though it would have passed without the cases in Ge. It missed 6 of 24 measured levels, and we allowed at most a fifth. With each missed one put at a band edge, it was off by 19% of the gap on average, and a guess of mid-gap by 28%. That leaves out 82 more, which it hadn't settled or hadn't been run for. Of the 17 in hosts other than Ge it missed 3, and was off by 14%, against that guess's 25%."}, "notes": ["No charge more positive than +4 was calculated, though it may reach one, so a level may be missing. An electron that might trap itself beside it wasn't sought. Only the nearest neighbours are listed, so longer bonds may be left out. An element's sites are numbered in the order in which the structure lists them.", "In our tests on nine oxides of Zn, Cd or main-group metals, DD-RSH-CAM's gap was always wider than the measured one, by 0.7 eV on average. So this gap may be too wide, and levels may lie nearer one edge or both than is given.", "The remaining notes are on the crystal's structure and ground state.", "The gap of an oxide of Zn, Cd, In or tetravalent Sn in r²SCAN is often half the real one."], "values": {"host_band_gap_eV": 4.47, "stable_charges": [4, 2, 0], "further_charges_may_be_stable": true, "transition_levels": [{"charges": "+4/+2", "above_valence_band_eV": 1.96, "below_conduction_band_eV": 2.51}, {"charges": "+2/0", "above_valence_band_eV": 2.12, "below_conduction_band_eV": 2.35}]}, "structure": {"cell": {"a": 3.311, "c": 25.764}, "sites": [["Zn", "3a", 0, 0, 0], ["In", "3a", 0, 0, 0.2157], ["Ga", "3a", 0, 0, 0.4316], ["O", "3a", 0, 0, 0.0977], ["O", "3a", 0, 0, 0.3553], ["O", "3a", 0, 0, 0.5074], ["O", "3a", 0, 0, 0.9235]], "relaxed_in": "r²SCAN", "starting_structure": "a calculated one from the Materials Project"}, "ground_state": {"method": "r²SCAN", "program": "our DFT code", "energy_above_hull_meV_per_atom": 22, "magnetic_order": "none"}, "notes_on_the_results": {"notes": ["Charges from +4 to −2 were calculated, in a supercell of 63 atoms whose images lie 9.9 Å apart. There, at one mean-value k-point, away from Γ, VASP relaxed 90 defect structures with PBEsol, and then, with r²SCAN, the best at each charge that the defect held. A relaxation stops, often at its first step in the second functional, once it is predicted to gain under 4 meV more in the first or 8 meV in the second, and that gain is counted. One that runs out of steps may have up to 50 meV left. The size correction (after Kumagai and Oba) uses a static permittivity of 9.4 to 13.0 by axis. Each of three sites of O had its own search through the charges. The numbers here are for the site O2, on which the defect costs least in r²SCAN, to within 0.1 eV, in mid-gap. Of the four sites that O has, only three were calculated.", "VASP then relaxed the perfect cell and six of the defect's structures in DD-RSH-CAM, on the same lattice. The perfect cell's atoms moved by up to 0.02 Å, which gained 0.05 eV, and the defect's structures were given the same moves beforehand. The valence-band top is the perfect cell's highest level, moved by r²SCAN's step from its k-point to the true top. The gap of 4.47 eV is DD-RSH-CAM's by our DFT code on r²SCAN's structure, plus the 0.05 eV by which relaxing widened it at the cell's k-point. DD-RSH-CAM's share of exact exchange falls from 100% at short range to 24% at long range, which is the inverse of the crystal's electronic permittivity, and is half way between at 0.3 Å.", "With r²SCAN, VASP also relaxed the states that are stable or nearly so in a larger supercell, of 175 atoms whose images lie 12.8 Å apart, and corrected them likewise. That changed their energies by −0.19 eV at +4, −0.09 eV at +3, −0.14 eV at +2, −0.16 eV at +1 and −0.16 eV at 0. DD-RSH-CAM wasn't run in that cell, and its energies at those charges are given the same changes.", "As the Fermi level rises through the gap, the defect's charge goes from +4 to +2, then 0. (+4/+2) lies 1.96 eV above the valence-band top and 2.51 eV below the conduction-band bottom. It takes more than one electron at once (negative U), and there the charge +3 lies 0.60 eV higher. (+2/0) lies 2.12 eV above the valence-band top and 2.35 eV below the conduction-band bottom. It takes more than one electron at once (negative U), and there the charge +1 lies 0.11 eV higher. No negative state was found to be stable in the gap.", "Counting from the valence-band top, the study from r²SCAN's energies, in HSE06's gap of 3.0 eV, has (+4/+2) at 0.91 eV; (+2/+1) at 0.94 eV; (+1/0) at 1.22 eV. That puts (+4/+2) 2.10 eV, (+2/+1) 2.07 eV and (+1/0) 1.79 eV below HSE06's conduction-band bottom.", "At a charge of 0, it has 3 Zn at 2.31 Å and 1 Ga at 2.36 Å, where O had 1 Ga at 1.96 Å and 3 Zn at 2.00 Å, and lies 0.3 Å off the site. At a charge of +2, it has 1 O at 1.83 Å, where O had 1 Ga at 1.96 Å and 3 Zn at 2.00 Å (of which 3 Zn are now 2.27 to 2.43 Å away and 1 Ga is now 3.20 Å away), and lies 1.0 Å off the site, and one Zn atom has moved 0.9 Å away from the defect's site. At a charge of +4, it has 2 O at 1.76 to 1.79 Å, where O had 1 Ga at 1.96 Å and 3 Zn at 2.00 Å (of which 3 Zn are now 2.53 to 3.14 Å away and 1 Ga is now 3.25 Å away), and lies 1.4 Å off the site, and one Zn atom has moved 1.9 Å away from the defect's site.", "The defect's own relaxation in DD-RSH-CAM gained 0.22 eV at +4, 0.27 eV at +3, 0.18 eV at +2, 0.17 eV at +1 and 0.02 eV at 0.", "The following capture's numbers are only for information, and aren't settled, since one of its two states isn't counted as stable. At a charge of +2 the defect can capture an electron from the conduction-band bottom, which frees 2.24 eV. Its luminescence isn't settled, since with the atoms held the charge of +1 didn't stay on the defect, so these numbers are only for information. The atoms then move, by 10.1 amu^½ Å in mass-weighted distance, and give 2.32 eV to phonons, which is more than that, so it gives off no light. Of that relaxation, 0.23 eV is the correction for the cell's size, mostly for the ions' polarisation beyond it. The motion and its forces are only those within the cell. By the forces that set off that motion, the phonons' mean energy is 11 meV, and so the Huang–Rhys factor is 212. The two states' parabolas cross 0.00 eV up, which is the classical barrier to capture without light. Any error in DD-RSH-CAM's gap passes into these energies. This capture is at the level (+2/+1), 2.23 eV above the valence-band top and 2.24 eV below the conduction-band bottom. That isn't among the levels above, since the state at a charge of +1 misses being stable by 0.11 eV where it comes nearest. In that state, with one unpaired electron and 59% of the atoms' spin on one Se, it has 3 Zn at 2.34 Å and 1 Ga at 2.67 Å, where O had 1 Ga at 1.96 Å and 3 Zn at 2.00 Å, and lies 0.4 Å off the site.", "The levels on the other sites are only for information, and are from r²SCAN's energies in the first supercell, counted from HSE06's valence-band top. On O4 it costs 0.25 eV more in mid-gap, and has (+4/+2) at 0.71 eV; (+2/0) at 1.04 eV, though that isn't settled. On O1 it costs 2.00 eV more in mid-gap, and has (+2/0) at 1.61 eV. On O4 the levels aren't settled, since the search for a trapped hole found only one that is spread over many atoms, whose depth this method can't give. So a lower state on another site may have been missed.", "The functionals r²SCAN, HSE06 and DD-RSH-CAM agree that this defect can turn positive (a donor level), but not on its charges: in r²SCAN it is stable at a charge of +4, +2, +1 and 0; in HSE06 and DD-RSH-CAM at +4, +2 and 0. A level counts here however deep it is, and needn't dope the crystal. Further charges may be stable in each. Of the levels that can be compared, (+4/+2) differs most: r²SCAN, HSE06 and DD-RSH-CAM put it 30%, 30% and 44% of the way up their gaps, and differ by 14% of the gap. These results aren't independent: each hybrid starts from r²SCAN's structures and spins and tries no other charge, and r²SCAN takes HSE06's band edges."]}, "run_times": {"this_property": ["Our DFT code, r²SCAN DFPT permittivity and Born charges with their ground state (7 atoms, 256 k-points, further k-points of its own for the field's response): 12 s on 16 vCPUs (AMD EPYC).", "Our DFT code, RPA@r²SCAN dielectric matrix at one q-point with its ground state (7 atoms, 16 k-points, 732 empty bands, 150 eV screening cutoff): 9 s on 4 vCPUs (AMD EPYC).", "Our DFT code, DD-RSH-CAM single point (7 atoms, 121 k-points): 15 s on 16 vCPUs (AMD EPYC).", "Our DFT code, DD-RSH-CAM's screened stand-in single point with band energies (7 atoms, 121 k-points, bands at 3 k-points): 36 s on 16 vCPUs (AMD EPYC).", "Our DFT code, r²SCAN single point (7 atoms, 121 k-points): 4 s on 4 vCPUs (AMD EPYC).", "Our DFT code, HSE06 single point with band energies (7 atoms, 121 k-points, bands at 3 k-points): 31 s on 16 vCPUs (AMD EPYC).", "Our DFT code, r²SCAN single point with band energies (7 atoms, 432 k-points, bands at 4 k-points): 5 s on 4 vCPUs (AMD EPYC).", "Our DFT code, r²SCAN DFPT Γ-point phonons, permittivity and Born charges with their ground state (7 atoms, 256 k-points, further k-points of its own for the field's response): 15 s on 16 vCPUs (AMD EPYC).", "pydefect, finite-size charge corrections, 119 runs: 1 to 8 s each on 4 vCPUs (AMD EPYC), summing to 4.7 min.", "Its runs, timed or not, include those on the perfect crystal, and the semilocal search for the defect's structures."]}}